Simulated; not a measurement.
{"formula": "CaCuSiO4·H2O", "space_group": "P2_1/c", "property": "magnetic ordering temperature, exchange couplings and magnons", "method": {"name": "r²SCAN+U (U = 3 eV on Cu) fit to collinear orders' energies, with a classical Monte Carlo", "program": "The DFT code and UppASD 6.0.2", "known_error": "Our tests had too few crystals with such spins to give its error."}, "notes": ["The couplings are from the energies of collinear orders, with the relaxed crystal held. 16 runs were made, in cells of up to 80 atoms. The k-meshes have 12 to 24 points.", "Without a U, this fit gave KCuF₃ five times its measured temperature, so with spins on Cu its temperatures may be far too high.", "The Curie–Weiss temperature is much rougher than an ordering temperature, and can have the wrong sign where couplings compete.", "A coupling's neighbours are the number of such pairs that an atom of its first site has, on average.", "With the same couplings, quantum spins S would have mean-field and Curie–Weiss temperatures (S + 1)/S times as large as these classical ones.", "With a U the couplings and magnons may still be too strong. Classical spins order too low, which can hide that in the temperature.", "An element's sites are numbered as they come in the structure.", "The remaining notes are on the crystal's structure and ground state.", "In our tests on ten oxides and oxychlorides of divalent Cu, the gap in r²SCAN with a U missed measured ones by 0.4 eV on average, and was from 1.0 too narrow to 0.4 too wide.", "r²SCAN+U can choose the wrong magnetic order, or give one to a crystal that really has none."], "caution": "Some of these results are doubtful; see the notes after them.", "values": {"neel_temperature_K": 7.8, "mean_field_temperature_K": 24, "curie_weiss_temperature_K": -24, "model_keeps_the_order": true, "magnon_bandwidth_meV": 15, "fastest_magnon_speed_km_per_s": 5.1, "mean_spins_with_what_they_induce_μB": {"Cu1": 1.0, "Cu2": 1.0}, "chief_couplings": [{"pair": "Cu1–Cu2", "distance_Å": 3.23, "neighbours": 2, "spins": "opposed", "J_meV": -2.39}, {"pair": "Cu1–Cu2", "distance_Å": 4.06, "neighbours": 2, "spins": "parallel", "J_meV": -0.04}, {"pair": "Cu1–Cu1", "distance_Å": 5.02, "neighbours": 2, "spins": "opposed", "J_meV": 0.21}, {"pair": "Cu1–Cu1", "distance_Å": 6.46, "neighbours": 2, "spins": "parallel", "J_meV": 0.02}, {"pair": "Cu2–Cu2", "distance_Å": 5.34, "neighbours": 2, "spins": "opposed", "J_meV": -1.47}]}, "structure": {"cell": {"a": 5.02, "b": 16.082, "c": 5.342, "beta": 102.98}, "sites": [["Ca", "4e", 0.1503, 0.1767, 0.3448], ["Cu", "2a", 0, 0, 0], ["Cu", "2d", 0.5, 0, 0.5], ["H", "4e", 0.1505, 0.6684, 0.7346], ["H", "4e", 0.3278, 0.739, 0.9097], ["Si", "4e", 0.4796, 0.1117, 0.9695], ["O", "4e", 0.1462, 0.7088, 0.8718], ["O", "4e", 0.1868, 0.6034, 0.4658], ["O", "4e", 0.344, 0.0543, 0.1685], ["O", "4e", 0.3448, 0.0859, 0.6729], ["O", "4e", 0.3982, 0.2062, 0.0271]], "relaxed_in": "r²SCAN+U (U = 3 eV on Cu)", "starting_structure": "a measured one from the Crystallography Open Database"}, "ground_state": {"method": "r²SCAN+U", "program": "dft", "energy_above_hull_meV_per_atom": 0, "magnetic_order": "antiferromagnetic"}, "notes_on_the_results": {"notes": ["They are fitted to E = −Σ J e·e over pairs of unit vectors, so a positive J favours parallel spins. There are 8 couplings, out to 8.4 Å, which take in those of longer bonds. Of the couplings, 3 are too small to tell from none, and taken as none. The fit has no separate term for 2 bonds within that reach, the shortest at 6.46 Å, so their couplings are either missing or taken in by others. The fit misses the energies by 0.00 meV per spin, where those energies span 6.1 meV per spin.", "All of one atom's couplings add up to: Cu1 +4.34, Cu2 +7.65 meV. In such a sum each counts as positive where it favours this order. In the model, parallel spins lie 6.0 meV per spin above this order, with the structure held.", "In the model this order is stable against every small turn, so no spiral, canting or other order lies lower.", "In one direction its order has next to no stiffness, since its layers or chains are hardly coupled or since couplings cancel, and a lone layer or chain of such spins never quite orders. So the Monte Carlo's figure is only an estimate: the temperature at which the order spreads across the finite sample that was simulated, or across one of its layers. Whether and where the real crystal orders would depend on its anisotropy and on quantum fluctuations, which are left out.", "The magnons are from linear spin-wave theory without anisotropy. The long waves' speed in the slowest direction couldn't be settled."]}, "run_times": {"this_property": ["r²SCAN+U single point, 16 runs (spin-polarised): from 16 s (40 atoms, 24 k-points) to 51 s (80 atoms, 12 k-points) on 16 vCPUs (AMD EPYC), summing to 8.7 min.", "UppASD, classical Heisenberg Monte Carlo temperature scan with the model's ground state and spin waves (8 spins and 28 couplings per cell, supercells of some thousands of spins): 36 s on 16 vCPUs (AMD EPYC).", "Together these used 2.5 vCPU-hours."]}}